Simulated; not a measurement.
{"formula": "Sr2AgAu4Sb3", "space_group": "P-4m2", "property": "orbital make-up of the electronic states", "method": {"name": "r²SCAN+rVV10, with Löwdin's projections of the states", "program": "our DFT code", "known_error": "In our tests on 61 crystals, our DFT code and VASP agreed within 0.05 eV on a centre and 1 point on a share nine times in ten, but another choice of orbitals often changes a share by 10 to 60% of itself, and typically moves a centre by 0.1 eV, or by 0.3 for an early metal's d and 0.7 for a metal's p."}, "notes": ["Our DFT code projects the states on free atoms' orbitals, made orthogonal by Löwdin's method, and our own script averages over energy, so counts and shares are approximate.", "A shell's centre is the mean energy of the middle 80% of its filled states, over all its element's atoms, and its marks are the means around their 10% and 90% points. Its count includes its share of the bonds, so a formally empty shell has one too.", "Energies are from the Fermi level, and states are counted down to −12 eV, or −17 for Sb 5s and Sb 5p. A shell may have gaps between its marks, so its centre is a mean and needn't be a level. Weight in a distant band can pull a mark far out, and the centre too.", "Densities of states are of both spins, and are converged to about 5%, except beside narrow peaks and in dips. Those at the Fermi level are averaged over about 0.1 eV, so beside a steep edge they take in its tail.", "The rest of the states lies in shells that aren't named, such as most elements' outer s, or in no orbital, as between the atoms. Most metals' empty p shells aren't projected on, so their neighbours' counts and shares take in part of that weight.", "The empty d shell of Sr is projected on for the shares, and not for the counts.", "The d shell of Sr is wide enough to take in part of the neighbours' states, so its weight at the Fermi level can be too high.", "These states are calculated without spin–orbit coupling, which would split Au 5d and Sb 5p."], "structure": {"cell": {"a": 4.596, "c": 11.529}, "sites": [["Sr", "2g", 0, 0.5, 0.2535], ["Ag", "1a", 0, 0, 0], ["Au", "1c", 0.5, 0.5, 0.5], ["Au", "1d", 0, 0, 0.5], ["Au", "2g", 0, 0.5, 0.8651], ["Sb", "1b", 0.5, 0.5, 0], ["Sb", "2g", 0, 0.5, 0.6361]], "relaxed_in": "r²SCAN+rVV10", "starting_structure": "a calculated one from the Alexandria database"}, "values": {"filled_shells": {"Ag 4d": {"electrons_per_atom": 9.9, "centre_eV": -4.79, "lower_mark_eV": -6.0, "upper_mark_eV": -3.5}, "Au 5d": {"electrons_per_atom": 9.7, "centre_eV": -5.09, "lower_mark_eV": -6.2, "upper_mark_eV": -3.4}, "Sb 5s": {"electrons_per_atom": 1.8, "centre_eV": -9.98, "lower_mark_eV": -11.2, "upper_mark_eV": -3.3}, "Sb 5p": {"electrons_per_atom": 4.1, "centre_eV": -3.6, "lower_mark_eV": -6.6, "upper_mark_eV": -0.9}}, "states_at_the_fermi_level_per_eV_per_atom": 0.32, "mean_states_per_eV_per_atom_in_ranges_from_the_fermi_level": {"−1.5 to 0 eV": 0.35, "−0.3 to 0 eV": 0.23, "0 to 0.3 eV": 0.36, "0 to 1.5 eV": 0.28}, "shares_at_the_fermi_level_percent": {"Sb 5p": 31, "Sr 4d": 25, "Au 5d": 10, "Sb 5s": 2, "Ag 4d": 1, "the rest": 30}, "states_at_the_fermi_level_per_eV_per_atom_of_its_element": {"Sr 4d": 0.4, "Ag 4d": 0.033, "Au 5d": 0.084, "Sb 5s": 0.021, "Sb 5p": 0.34}}, "ground_state": {"method": "r²SCAN+rVV10", "program": "our DFT code", "energy_above_hull_meV_per_atom": 74, "magnetic_order": "none"}, "notes_on_the_results": {"notes": ["Within 1.5 eV of the Fermi level the density of states, per eV and atom and averaged over about 0.1 eV, is highest (0.50) at −1.35 eV. Within 1.5 eV of the Fermi level it is lowest (0.19) at +1.00 eV."]}, "run_times": {"this_property": ["Our DFT code, r²SCAN+rVV10 single point with density of states, 2 runs (10 atoms, 192 k-points, 1,176-point k-mesh for the density of states): 42 to 49 s each on 16 vCPUs (AMD EPYC).", "Of these, the runs added for the analysis of the shells (methods run: r²SCAN+rVV10) used 13 vCPU-minutes.", "Of these, the runs added for the analysis of the Fermi level (methods run: r²SCAN+rVV10) used 11 vCPU-minutes.", "A calculation may also rest on runs that weren't added for it."]}}